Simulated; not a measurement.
{"material": "amorphous Sr₀.₈Ti₀.₂O₁.₂ on GaN", "family": "amorphous insulators on GaN and silicon carbide", "design": {"channel": "GaN", "host": "Sr", "guest": "Ti", "share": 0.2, "nitrogen": 0}, "what": "one cell of amorphous Sr₀.₈Ti₀.₂O₁.₂", "formula": "Sr36Ti9O54", "method": "Quenched from the melt with the learned potential PET-MAD, which also gave the vibrations, and relaxed with its cell in r²SCAN (our DFT code). The gap with vibrations is from one snapshot, so its difference from the gap at rest is noisy. A gap is at Γ. It passes over one filled level for every 20 anions, and up to as many empty ones that are spread over fewer than ten atoms. The optical permittivity is from r²SCAN in VASP.", "check_against_measurements": {"summary": "Barriers for holes were compared with 18 photoemission values from three groups, mostly of simple oxides on GaN. A change of insulator within one group's values was 0.63 eV off, against 1.03 eV for predicting no change, but among the metal oxides alone it was hardly better than predicting no change. Barriers for electrons failed the same check (1.6 eV off, no better than no change), and oxynitrides, the interface's own dipole and the other properties are unchecked.", "properties": {"barrier for holes": {"bar": "missed, with an error in a change of 0.63 eV, where 0.5 was allowed and predicting no change gives 1.03", "least_change_taken_as_resolved": "0.65 eV"}}, "failed": {"barrier for electrons": "an error in a change of 1.63 eV, against a bar of 0.50 and 1.60 for predicting no change"}}, "known_limit": "Against 12 measured cases on GaN and SiC, ten of this method's conduction edges were within about 0.8 eV, as often high as low. MgO's was about 3 eV too low, and that of an oxide of Al and Ti 1.5 eV too high. So a change in the barrier for electrons between insulators was no better than predicting none.", "caveats": ["By our own rule, a cell is partly crystallised if its cations' strongest Bragg peak is over half a perfect crystal's. Glassy ones have 0.15 to 0.4 of it, and some lie between.", "The hybrid's gaps of these glasses can miss those of real films by about 2 eV either way. Silica's is 9.9 eV against a measured 8.9 (Afanas'ev and Stesmans, 2000), and MgO's barriers on GaN are 2.3 eV for holes and 0.1 for electrons, against a measured 1.2 and 2.8 (Supardan and colleagues, 2019)."], "quench_ps": 13.8, "partly_crystallised": false, "density_g_cm3": 4.018, "optical_permittivity_zz": 3.197, "gap_ev": {"r2scan": 3.159, "hse06": 4.107, "dielectric_dependent_pbe0": 5.368, "dielectric_dependent_pbe0_with_vibrations": 5.119}, "cations": {"Sr": {"anions_around": 5.417, "median_bond_angstrom": 2.521}, "Ti": {"anions_around": 4.0, "median_bond_angstrom": 1.818}}, "largest_force_left_ev_angstrom": 0.248, "structure_from_learned_potential": {"lattice_angstrom": [[12.296, 0.0, 0.0], [0.0, 12.296, 0.0], [0.0, 0.0, 12.296]], "sites_fractional": [["O", 0.6182, 0.1125, 0.6361], ["Sr", 0.3051, 0.6978, 0.7161], ["Sr", 0.5062, 0.4517, 0.7757], ["O", 0.6215, 0.6042, 0.7201], ["O", 0.1969, 0.8431, 0.3746], ["Ti", 0.4101, 0.833, 0.101], ["O", 0.4676, 0.3143, 0.6168], ["Sr", 0.5826, 0.9756, 0.478], ["Ti", 0.0433, 0.2698, 0.693], ["O", 0.7084, 0.3444, 0.7718], ["Sr", 0.552, 0.707, 0.5639], ["O", 0.1642, 0.1906, 0.7205], ["Ti", 0.1135, 0.0687, 0.0382], ["O", 0.1185, 0.6504, 0.8588], ["O", 0.9784, 0.6678, 0.3579], ["Sr", 0.918, 0.7314, 0.7919], ["O", 0.5091, 0.7514, 0.1781], ["O", 0.3221, 0.5169, 0.7942], ["Sr", 0.2796, 0.2253, 0.8894], ["O", 0.7156, 0.812, 0.8471], ["Ti", 0.5996, 0.7196, 0.8131], ["Sr", 0.0805, 0.7549, 0.5105], ["O", 0.0898, 0.3578, 0.5873], ["O", 0.4852, 0.9137, 0.0041], ["Sr", 0.5997, 0.2026, 0.8713], ["O", 0.5524, 0.3838, 0.9722], ["O", 0.9335, 0.1736, 0.6537], ["O", 0.3719, 0.9338, 0.2042], ["Sr", 0.7488, 0.2585, 0.6063], ["Sr", 0.7995, 0.5158, 0.6995], ["Sr", 0.0717, 0.002, 0.7292], ["Sr", 0.9662, 0.0705, 0.4717], ["O", 0.7676, 0.6568, 0.1246], ["O", 0.4044, 0.1081, 0.53], ["O", 0.6566, 0.3412, 0.4426], ["O", 0.8607, 0.1073, 0.2894], ["O", 0.1065, 0.5621, 0.1091], ["Sr", 0.1146, 0.7274, 0.2255], ["O", 0.9616, 0.6301, 0.6258], ["O", 0.6852, 0.8501, 0.5875], ["O", 0.0172, 0.3619, 0.807], ["Sr", 0.2785, 0.573, 0.9797], ["Sr", 0.6631, 0.7999, 0.0426], ["O", 0.2445, 0.6012, 0.3168], ["Sr", 0.9158, 0.5378, 0.2027], ["Sr", 0.8622, 0.9869, 0.9906], ["Sr", 0.2, 0.0102, 0.2744], ["O", 0.4266, 0.1404, 0.7759], ["Sr", 0.1987, 0.4244, 0.2183], ["Sr", 0.7583, 0.9663, 0.7237], ["O", 0.4355, 0.5708, 0.4483], ["Sr", 0.2827, 0.9488, 0.533], ["O", 0.8444, 0.4208, 0.5239], ["O", 0.3222, 0.3874, 0.0532], ["Sr", 0.1412, 0.8305, 0.9341], ["Sr", 0.123, 0.5199, 0.7116], ["O", 0.7402, 0.8824, 0.3457], ["O", 0.96, 0.9091, 0.5778], ["O", 0.2776, 0.3987, 0.4152], ["O", 0.7518, 0.4734, 0.2915], ["Sr", 0.8614, 0.2642, 0.8964], ["Sr", 0.2397, 0.2397, 0.5302], ["O", 0.5103, 0.3104, 0.21], ["Sr", 0.0156, 0.4885, 0.4561], ["O", 0.8503, 0.5701, 0.8746], ["Sr", 0.386, 0.9525, 0.8328], ["O", 0.5681, 0.6537, 0.9374], ["Sr", 0.7124, 0.5143, 0.9978], ["Sr", 0.5134, 0.0624, 0.1449], ["Ti", 0.7369, 0.4673, 0.4359], ["Sr", 0.0044, 0.5025, 0.9545], ["Sr", 0.8325, 0.771, 0.4932], ["Sr", 0.7011, 0.2816, 0.2542], ["O", 0.7137, 0.9801, 0.1274], ["O", 0.0867, 0.9399, 0.1081], ["O", 0.7562, 0.0977, 0.8778], ["Ti", 0.2911, 0.5445, 0.4426], ["Sr", 0.6705, 0.6803, 0.2798], ["O", 0.2921, 0.7608, 0.0489], ["O", 0.2322, 0.882, 0.7193], ["Sr", 0.372, 0.7623, 0.3345], ["O", 0.8609, 0.3714, 0.0672], ["O", 0.1626, 0.162, 0.1401], ["O", 0.2093, 0.0407, 0.9257], ["O", 0.0236, 0.3894, 0.2883], ["Sr", 0.973, 0.2428, 0.179], ["Ti", 0.7473, 0.0079, 0.2681], ["O", 0.153, 0.0888, 0.4508], ["O", 0.4768, 0.7848, 0.7571], ["O", 0.6302, 0.0892, 0.3081], ["Ti", 0.4794, 0.1699, 0.6393], ["O", 0.987, 0.1364, 0.9985], ["O", 0.9738, 0.9026, 0.8596], ["Sr", 0.4717, 0.3633, 0.4141], ["Ti", 0.4568, 0.3279, 0.0699], ["O", 0.6977, 0.6067, 0.4701], ["O", 0.4468, 0.1914, 0.013], ["O", 0.2138, 0.607, 0.5553], ["O", 0.4408, 0.8468, 0.4848]]}, "structure_after_r2scan": {"lattice_angstrom": [[12.008, 0.576, -0.655], [0.576, 12.264, -0.518], [-0.655, -0.518, 12.567]], "sites_fractional": [["O", 0.6204, 0.0937, 0.6146], ["Sr", 0.3244, 0.7262, 0.6618], ["Sr", 0.5075, 0.4729, 0.7053], ["O", 0.6379, 0.6145, 0.7212], ["O", 0.1863, 0.8039, 0.2999], ["Ti", 0.4235, 0.8437, 0.1342], ["O", 0.5027, 0.2987, 0.6069], ["Sr", 0.5719, 0.9633, 0.4549], ["Ti", 0.043, 0.2519, 0.6773], ["O", 0.6935, 0.3601, 0.7781], ["Sr", 0.5707, 0.7185, 0.5656], ["O", 0.1622, 0.1506, 0.6773], ["Ti", 0.1382, 0.1042, 0.0484], ["O", 0.1243, 0.6539, 0.938], ["O", 0.9237, 0.6515, 0.382], ["Sr", 0.9242, 0.7096, 0.8736], ["O", 0.5381, 0.7701, 0.2114], ["O", 0.3341, 0.5665, 0.7632], ["Sr", 0.2615, 0.2265, 0.8481], ["O", 0.7204, 0.8057, 0.8716], ["Ti", 0.6023, 0.7252, 0.8216], ["Sr", 0.0871, 0.744, 0.4272], ["O", 0.0833, 0.36, 0.6021], ["O", 0.4719, 0.9218, 0.0339], ["Sr", 0.5971, 0.2328, 0.8701], ["O", 0.5183, 0.4188, 0.985], ["O", 0.9217, 0.1733, 0.6299], ["O", 0.3765, 0.9462, 0.2337], ["Sr", 0.7231, 0.2625, 0.6023], ["Sr", 0.8153, 0.5026, 0.7308], ["Sr", 0.0536, 0.9825, 0.7206], ["Sr", 0.9364, 0.0434, 0.4577], ["O", 0.7675, 0.6574, 0.1348], ["O", 0.3957, 0.1182, 0.5006], ["O", 0.6315, 0.3544, 0.4154], ["O", 0.8317, 0.14, 0.2905], ["O", 0.082, 0.5045, 0.1421], ["Sr", 0.165, 0.6729, 0.1504], ["O", 0.9521, 0.6266, 0.6977], ["O", 0.7007, 0.8507, 0.5751], ["O", 0.0499, 0.311, 0.815], ["Sr", 0.3688, 0.5893, 0.9501], ["Sr", 0.6659, 0.8113, 0.0606], ["O", 0.2706, 0.5761, 0.3196], ["Sr", 0.9055, 0.5291, 0.2058], ["Sr", 0.8844, 0.0141, 0.9986], ["Sr", 0.1852, 0.9862, 0.2672], ["O", 0.4269, 0.1333, 0.7494], ["Sr", 0.2186, 0.3829, 0.228], ["Sr", 0.7354, 0.9585, 0.7439], ["O", 0.4127, 0.5947, 0.5201], ["Sr", 0.2684, 0.9894, 0.5599], ["O", 0.8147, 0.427, 0.5495], ["O", 0.2823, 0.3989, 0.9969], ["Sr", 0.1668, 0.8465, 0.9308], ["Sr", 0.1373, 0.5362, 0.7077], ["O", 0.7522, 0.9382, 0.3556], ["O", 0.0046, 0.8845, 0.5525], ["O", 0.3094, 0.3801, 0.4254], ["O", 0.81, 0.424, 0.3224], ["Sr", 0.8651, 0.2877, 0.9093], ["Sr", 0.1872, 0.2457, 0.4685], ["O", 0.4451, 0.319, 0.1881], ["Sr", 0.9863, 0.4714, 0.4611], ["O", 0.8771, 0.5142, 0.9162], ["Sr", 0.3983, 0.9694, 0.8499], ["O", 0.5564, 0.6661, 0.9334], ["Sr", 0.7031, 0.5139, 0.9999], ["Sr", 0.4266, 0.1027, 0.1389], ["Ti", 0.7242, 0.463, 0.4313], ["Sr", 0.0739, 0.4697, 0.9603], ["Sr", 0.8749, 0.747, 0.5626], ["Sr", 0.6713, 0.3022, 0.2213], ["O", 0.75, 0.9778, 0.1241], ["O", 0.0952, 0.9744, 0.0794], ["O", 0.7615, 0.1166, 0.8743], ["Ti", 0.2943, 0.5287, 0.4524], ["Sr", 0.7325, 0.7297, 0.3112], ["O", 0.3162, 0.7552, 0.0726], ["O", 0.2386, 0.8875, 0.7495], ["Sr", 0.3803, 0.74, 0.3425], ["O", 0.7922, 0.3471, 0.0882], ["O", 0.2203, 0.1628, 0.1657], ["O", 0.2232, 0.0692, 0.936], ["O", 0.0713, 0.346, 0.3346], ["Sr", 0.9458, 0.2568, 0.2105], ["Ti", 0.7295, 0.0388, 0.257], ["O", 0.1243, 0.0668, 0.4305], ["O", 0.4941, 0.8117, 0.7517], ["O", 0.5917, 0.1176, 0.2738], ["Ti", 0.48, 0.1602, 0.6237], ["O", 0.0026, 0.1826, 0.0278], ["O", 0.9631, 0.8989, 0.8507], ["Sr", 0.471, 0.2649, 0.392], ["Ti", 0.4222, 0.3422, 0.0447], ["O", 0.6709, 0.6078, 0.4335], ["O", 0.4394, 0.2054, 0.9787], ["O", 0.1762, 0.5882, 0.531], ["O", 0.4147, 0.8521, 0.5012]]}, "run_times": ["r²SCAN and HSE06 on the channel's crystal in our DFT code (4 atoms): 11 s on 16 vCPUs (Intel Xeon).", "melt, quench and vibrations of the glass with PET-MAD, 6 runs (99 atoms): 885 to 2,100 s each on 4 vCPUs (AMD EPYC, Intel Xeon).", "r²SCAN relaxation of the glass in our DFT code, 6 runs (99 atoms): 234 to 1,157 s each on 16 vCPUs (AMD EPYC, Intel Xeon).", "levels of the glass in our DFT code, once with HSE06 and twice with dielectric-dependent PBE0, 6 runs (99 atoms): 271 to 431 s each on 16 vCPUs (AMD EPYC).", "melt and quench of the insulator on the channel with PET-MAD, 10 runs (287 atoms): 974 to 1,603 s each on 16 vCPUs (AMD EPYC, Intel Xeon).", "r²SCAN relaxation of the stack in our DFT code, 10 runs (377 atoms): 623 to 3,344 s each on 16 vCPUs (AMD EPYC, Intel Xeon)."]}